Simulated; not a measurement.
{"formula": "K3Tb3ThSe8", "space_group": "R-3m", "property": "relaxed structure and formation energy", "method": {"name": "r²SCAN+rVV10", "program": "our DFT code"}, "notes": ["A learned potential took the relaxation's first steps, and DFT finished it. No distortion of lower symmetry was looked for, except any that an order of spins or orbitals brings, so the crystal may be unstable against one.", "The values with spin–orbit coupling rest on a further run, with no atom moved. All the others leave it out. In our tests on ThN and ThTe, the coupling raised the formation energy by 0.01 eV per atom in our DFT code, but by 0.06 and 0.03 in VASP.", "The hull is built from a list of measured and predicted phases of these elements, in the same method. Most of those were relaxed by a learned potential and then loosely by DFT, which in a few left the potential's cell as it was.", "A label such as Se1 counts that element's sites, in the structure's order.", "The formation energy is relative to bcc K, hcp Tb (taken without spin, though weak 5d moments would lower that metal by about 20 meV per atom in r²SCAN with 4f frozen), fcc Th and trigonal Se.", "Our list of phases has no other structure of this formula, so none was compared.", "Tb is calculated as trivalent, with its 4f electrons held in the core, so their moment and levels are left out. Its PAW file is pslibrary's, regenerated with an added f projector that was set by agreement with VASP.", "Holding 4f in the core leaves false steps in formation energy from one lanthanide to the next. The energy above the hull mostly cancels these steps. A frozen 4f shell overstates the lanthanides' contraction. In our r²SCAN tests against measured cells, insulators' volumes were typically 2% too large with Pr or Nd and 1 to 2% too small with Dy to Tm, against 0.5% too large with Y, La or Lu.", "Thorium has no stable isotope, so this crystal is radioactive.", "In our tests on compounds of Th, Pa and U, spin–orbit coupling's change in the formation energy was up to 0.08 eV per atom more positive in VASP than in our DFT code.", "The gap in r²SCAN+rVV10 is usually too narrow, but the 4f levels that are left out, above all Pr's and Tb's, can really lie inside a wide gap, and make the real one narrower still.", "With spin–orbit coupling a gap in r²SCAN+rVV10 is usually too narrow, so it needn't be nearer the real one than the gap without.", "Its values with spin–orbit coupling are our DFT code's without it, plus the changes that VASP finds in r²SCAN, since our DFT code can't add it with our PAW files that hold 4f electrons in the core."], "values": {"formation_energy_eV_per_atom": -2.031, "energy_above_hull_meV_per_atom": 24, "band_gap_eV": 2.32, "gap_is_direct": true, "least_direct_gap_eV": 2.32, "density_g_per_cm3": 5.23, "volume_Å3_per_atom": 30.89, "magnetic_order_without_4f_moments": "none", "formation_energy_with_spin_orbit_eV_per_atom": -2.019, "band_gap_with_spin_orbit_eV": 2.16, "least_direct_gap_with_spin_orbit_eV": 2.16, "dimensions_of_bonding": 3, "is_polar": false, "nearest_neighbours_Å": {"Tb–Se": 2.88, "Th–Se": 2.91, "K–Se": 3.29}, "neighbours": {"K": "6 Se (2 at 3.29 and 4 at 3.30 Å) [KSe₆ octahedron, angles 79 to 101°]", "Tb": "6 Se (4 at 2.88 and 2 at 2.89 Å) [TbSe₆ octahedron, angles 87 to 93°]", "Th": "6 Se at 2.91 Å [ThSe₆ octahedron, angles 87 to 93°]", "Se1": "3 Tb at 2.89 Å and 3 K at 3.29 Å", "Se2": "2 Tb at 2.88 Å, 1 Th at 2.91 Å and 2 K at 3.30 Å"}, "lowest_mixture_of_other_formulas": [{"formula": "KTbSe2", "space_group": "R-3m", "share_of_atoms": 0.8, "formation_energy_eV_per_atom": -2.06, "structure_is_by_analogy": true}, {"formula": "ThSe2", "space_group": "Pnma", "share_of_atoms": 0.2, "formation_energy_eV_per_atom": -2.036, "structure_is_from": "the Materials Project"}], "energy_above_that_mixture_meV_per_atom": 24}, "structure": {"cell": {"a": 8.376, "c": 22.876}, "sites": [["K", "9d", 0.5, 0, 0.5], ["Tb", "9e", 0.5, 0, 0], ["Th", "3a", 0, 0, 0], ["Se", "6c", 0, 0, 0.2644], ["Se", "18h", 0.1648, 0.8352, 0.5974]], "relaxed_in": "r²SCAN+rVV10", "before_relaxation": {"source": "a calculated one from the Alexandria database", "space_group": "R-3m", "cell": {"a": 8.453, "c": 23.406}, "sites": [["K", "9d", 0.5, 0, 0.5], ["Tb", "9e", 0.5, 0, 0], ["Th", "3a", 0, 0, 0], ["Se", "6c", 0, 0, 0.2653], ["Se", "18h", 0.1654, 0.8346, 0.5988]]}}, "notes_on_the_results": {"notes": ["Through its 6 Se, Tb shares edges with 4 Tb and 2 Th. Through its 6 Se, Th shares edges with 6 Tb. That count leaves out K.", "No moments survive from a start with parallel spins.", "The band gap is direct, at Γ.", "In VASP's r²SCAN, the gap with spin–orbit coupling is 2.22 eV, against 2.38 eV without it. Its band edges weren't searched for again with spin–orbit coupling, so its gap with that may be too wide."], "on_the_method": {"known_error": "On compounds with a large volume per atom in our tests, it missed measured formation enthalpies by 0.06 eV per atom and volumes by 1.7% on average. Its competing phases and elements may have used any of our builds. Put on one zero, their energies agreed within 0.13 meV per atom in nine of ten, but about one magnetic run in fifty ended in another state."}}, "run_times": {"relaxation_and_ground_state": ["The learned potential PET-OMat, first guess at the structure, which DFT may not use (15 atoms): 9 s on 4 vCPUs (AMD EPYC).", "Our DFT code, r²SCAN+rVV10 single point, 2 runs (15 atoms): 10 s (108 k-points) and 14 s (25 k-points, spin-polarised) on 4 vCPUs (AMD EPYC).", "Our DFT code, r²SCAN+rVV10 relaxation (15 atoms, 25 k-points, 5 steps): 6 s on 16 vCPUs (AMD EPYC).", "Our DFT code, r²SCAN+rVV10 single point with band energies (15 atoms, 25 k-points, bands at 35 k-points): 6 s on 16 vCPUs (AMD EPYC).", "Our DFT code, r²SCAN+rVV10 single point with band energies (15 atoms, 25 k-points, bands at 3 k-points): 7 s on 4 vCPUs (AMD EPYC)."]}}